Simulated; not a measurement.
{"formula": "Gd(NO3)(OH)2", "space_group": "P2_1", "property": "relaxed structure and ground state", "method": {"name": "PBE", "program": "VASP 6.6.1", "in_general": "The crystal is relaxed with density functional theory in VASP, a plane-wave PAW code, using PBE, a GGA functional, with spin. DFT starts from a learned potential's guess (PET-MAD or PET-OMat) where that lies near the starting structure, and from the starting structure too where the guess goes far. A few collinear magnetic orders are tried wherever a moment survives, and the relaxation keeps the starting symmetry unless such an order lowers it. All this is at 0 K, for perfectly ordered crystals, without zero-point energy, spin–orbit coupling, a Hubbard U or long-range dispersion forces. VASP gives the energies, forces and stresses, and our own optimiser moves the atoms and the cell, with the stress corrected for the finite cutoff."}, "structure": {"cell": {"a": 6.481, "b": 3.76, "c": 7.931, "beta": 95.53}, "sites": [["Gd", "2a", 0.2397, 0, 0.414], ["N", "2a", 0.2769, 0.3485, 0.0809], ["H", "2a", 0.0799, 1.0071, 0.7502], ["H", "2a", 0.3396, 0.4828, 0.6906], ["O", "2a", 0.0136, 0.0107, 0.6347], ["O", "2a", 0.1526, 0.0941, 0.1009], ["O", "2a", 0.3059, 0.4661, 0.9413], ["O", "2a", 0.3737, 0.4763, 0.218], ["O", "2a", 0.378, 0.4915, 0.5749]], "relaxed_in": "PBE", "starting_structure": "a measured one from the Crystallography Open Database", "before_relaxation": {"space_group": "P2_1", "cell": {"a": 6.355, "b": 3.723, "c": 7.749, "beta": 96.92}, "sites": [["Gd", "2a", 0.2369, 0, 0.4086], ["N", "2a", 0.2769, 0.3697, 0.0728], ["H", "2a", 0.0838, 0.9987, 0.7533], ["H", "2a", 0.3261, 0.4976, 0.6797], ["O", "2a", 0.02, 0.0097, 0.6403], ["O", "2a", 0.1529, 0.1111, 0.0842], ["O", "2a", 0.3104, 0.5017, 0.9319], ["O", "2a", 0.371, 0.4787, 0.2138], ["O", "2a", 0.3785, 0.5037, 0.5749]]}}, "values": {"volume_Å3_per_atom": 10.69, "density_g_per_cm3": 4.37, "formation_energy_eV_per_atom": -1.491, "band_gap_eV": 3.12, "least_direct_gap_eV": 3.12, "magnetic_order": "antiferromagnetic", "net_spin_moment_μB_per_formula_unit": 0.0, "largest_atomic_spin_moment_μB": 6.84}, "measured": ["Measured at an unlisted temperature: a = 6.355 Å, b = 3.723 Å, c = 7.749 Å and β = 96.92° (Song et al., Chemistry of Materials, 2017; COD 4002700). The relaxed volume is 5.7% larger. In the measured cell, the relaxed fractional coordinates put every atom within 0.14 Å of its measured place."], "notes_on_the_results": {"notes": ["Relaxed Gd(NO₃)(OH)₂: space group P2_1, 18 atoms in the primitive cell, 10.69 Å³ per atom, 4.37 g/cm³", "Neighbours: Gd has 9 O at 2.37 to 2.70 Å. N has 3 O (1 at 1.22, 1 at 1.27 and 1 at 1.29 Å). H1 has 1 O at 0.97 Å, and faces 1 O at 2.64 Å (O–H···O 134°). H2 has 1 O at 0.97 Å, and faces 1 O at 2.02 Å (O–H···O 171°). O1 and O5 have 1 H at 0.97 Å and 3 Gd at 2.37 to 2.53 Å. O2 has 1 N at 1.27 Å and 1 Gd at 2.52 Å. O3 has 1 N at 1.22 Å. O4 has 1 N at 1.29 Å and 2 Gd at 2.58 and 2.70 Å. The shortest Gd–N distance is 2.98 Å and Gd–Gd 3.76 Å.", "The strongest bonds, judged by their lengths, form layers, and the shortest contact between those is H–O at 2.02 Å. Between atoms other than H it is O–O at 2.99 Å.", "DFT ends in this structure both from the starting structure and from a learned potential's guess.", "Formation energy: −1.491 eV per atom, from hcp Gd (space group P6_3/mmc, antiferromagnetic in PBE, unlike the real metal), N₂ molecules, H₂ molecules and O₂ molecules.", "Magnetism: antiferromagnetic, with no net moment. Spins are parallel out to 3.76 Å, and opposed in all of the Gd–Gd pairs at 3.98 Å. The spins form alternating (100) layers, 3.1 to 3.4 Å apart. The moments within atomic spheres, whose radii are about 0.4 of each atom's shortest bond and so grow with it, are Gd ±6.84 μB.", "No state is clearly lower than this one, of those found from ten collinear starts. On the structure relaxed from parallel spins, rougher runs with fewer k-points give the states these energies in meV per Gd, by the share of Gd–Gd pairs that are opposed: all at 3.76 Å, half at 3.98 Å, none at 6.48 Å and half at 7.21 Å, −1.9; all at 3.76 Å, half at 3.98 Å, all at 6.48 Å and half at 7.21 Å, −1.9; none at 3.76 Å, half at 3.98 Å, all at 6.48 Å and none at 7.21 Å, −1.4; none at 3.76 Å, all at 3.98 Å, none at 6.48 Å and none at 7.21 Å, −1.4; this order (none at 3.76 Å, all at 3.98 Å, none at 6.48 Å and all at 7.21 Å), −0.8; parallel, 0. With each relaxed and with the full k-points, this state lies 0.7 meV per Gd below parallel spins. The list leaves out further states, from −1.1 up.", "Band gap (PBE): 3.12 eV, direct, at the zone-boundary point k = (0.5, 0.5, 0). Here k is in the reciprocal axes of the conventional cell."]}, "run_times": {"this_calculation": ["VASP, PBE single point, 15 runs (spin-polarised, light settings): from 36 s (18 atoms, 32 k-points) to 14 min (36 atoms, 12 k-points) on 32 vCPUs, summing to 39 min.", "The learned potential PET-OMat, finite-difference Hessian to precondition DFT's relaxation, 5 runs: from 10 s (18 atoms) to 16 s (36 atoms) on 4 vCPUs (AMD EPYC), summing to 62 s.", "VASP, PBE relaxation, 5 runs (spin-polarised): from 4.2 min (18 atoms, 32 k-points, 5 steps) to 20 min (36 atoms, 48 k-points, 3 steps) on 32 vCPUs, summing to 43 min.", "VASP, PBE single point with band energies (18 atoms, 96 k-points, bands at 230 k-points, spin-polarised): 4.9 min on 32 vCPUs (AMD EPYC).", "Together these used 47 vCPU-hours."]}}